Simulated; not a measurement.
{"formula": "Rb2ScNpS4", "space_group": "P2/m", "property": "relaxed structure and formation energy", "method": {"name": "r²SCAN+rVV10", "program": "dft", "known_error": "On compounds of Pa to Cm in our tests, with or without rVV10, it missed over 50 measured formation enthalpies by 0.07 to 0.08 eV per atom and 147 volumes by 2.2% on average."}, "notes": ["A learned potential took the relaxation's first steps, and DFT finished it. No distortion of lower symmetry was looked for, except any that an order of spins or orbitals brings, so the crystal may be unstable against one.", "The hull is built from a list of measured and predicted phases of these elements, in the same method. Most of those were relaxed by a learned potential and then loosely by DFT, which in a few left the potential's cell as it was.", "In our tests the cohesive energies of 22 transition metals missed by 0.4 eV per atom on average, and a compound carries its elements' errors in proportion.", "In our tests the cohesive energies of Th to Cm missed by up to 1 eV per atom.", "A label such as Rb1 counts that element's sites, in the structure's order.", "The formation energy is relative to bcc Rb, hcp Sc (ferromagnetic in r²SCAN+rVV10, unlike the real metal; the moments lower that metal by about 40 meV per Sc atom), α-Np and orthorhombic S₈.", "Our list of phases has no other structure of this formula, so none was compared.", "A partly filled 5f shell has several states in r²SCAN, and a calculation can end in one that is up to 0.1 eV per atom above the lowest, with another gap and another ranking of the magnetic orders.", "The moments on neptunium are the spins alone, without the orbital moment, which opposes the spin and is usually as large or larger. The real moments on neptunium, and their order, may be quite different, or they may vanish.", "Neptunium has no stable isotope, so this crystal is radioactive.", "r²SCAN+rVV10 can choose the wrong magnetic order, or give one to a crystal that really has none."], "values": {"formation_energy_eV_per_atom": -1.952, "energy_above_hull_meV_per_atom": 21, "cohesive_energy_eV_per_atom": 4.84, "band_gap_eV": 0.36, "gap_is_direct": true, "least_direct_gap_eV": 0.36, "density_g_per_cm3": 4.59, "volume_Å3_per_atom": 26.29, "magnetic_order": "antiferromagnetic", "kind_of_order_is_decided_in_this_method": true, "net_moment_μB_per_formula_unit": 0.0, "formation_energy_with_spin_orbit_eV_per_atom": null, "band_gap_with_spin_orbit_eV": null, "dimensions_of_bonding": 3, "is_polar": false, "nearest_neighbours_Å": {"Sc–S": 2.63, "Np–S": 2.79, "Rb–S": 3.24}, "neighbours": {"Rb1": "6 S at 3.24 Å", "Rb2": "6 S (4 at 3.35 and 2 at 3.36 Å) [RbS₆ octahedron, angles 73 to 107°]", "Sc": "6 S (2 at 2.63 and 4 at 2.67 Å) [ScS₆ octahedron, angles 83 to 97°]", "Np": "6 S (4 at 2.79 and 2 at 2.80 Å) [NpS₆ octahedron, angles 83 to 97°]", "S1": "2 Sc at 2.67 Å, 1 Np at 2.80 Å and 3 Rb (1 at 3.24 and 2 at 3.35 Å)", "S2": "1 Sc at 2.63 Å, 2 Np at 2.79 Å and 3 Rb (2 at 3.24 and 1 at 3.36 Å)"}, "lowest_mixture_of_other_formulas": [{"formula": "RbNpS2", "space_group": "R-3m", "share_of_atoms": 0.5, "formation_energy_eV_per_atom": -1.922, "structure_is_from": "Alexandria"}, {"formula": "RbScS2", "space_group": "R-3m", "share_of_atoms": 0.5, "formation_energy_eV_per_atom": -2.024}], "energy_above_that_mixture_meV_per_atom": 21}, "structure": {"cell": {"a": 6.935, "b": 4.001, "c": 7.918, "beta": 106.84}, "sites": [["Rb", "1a", 0, 0, 0], ["Rb", "1e", 0.5, 0.5, 0], ["Sc", "1f", 0, 0.5, 0.5], ["Np", "1g", 0.5, 0, 0.5], ["S", "2m", 0.2139, 0, 0.687], ["S", "2n", 0.2515, 0.5, 0.307]], "relaxed_in": "r²SCAN+rVV10", "before_relaxation": {"source": "a calculated one from the Alexandria database", "space_group": "P2/m", "cell": {"a": 6.918, "b": 4.012, "c": 7.99, "beta": 106.87}, "sites": [["Rb", "1a", 0, 0, 0], ["Rb", "1e", 0.5, 0.5, 0], ["Sc", "1f", 0, 0.5, 0.5], ["Np", "1g", 0.5, 0, 0.5], ["S", "2m", 0.2168, 0, 0.6854], ["S", "2n", 0.2586, 0.5, 0.3113]]}}, "notes_on_the_results": {"notes": ["Through its 6 S, Sc shares edges with 2 Sc and 4 Np. Through its 6 S, Np shares edges with 4 Sc and 2 Np. That count leaves out Rb.", "Its gap is called direct or indirect in the zone of the magnetic cell, which is twice as large as the crystal's primitive cell and folds its bands. r²SCAN puts the filled 5f levels of neptunium too high and the empty ones too low, so the real gap may be much wider than r²SCAN's."]}, "run_times": {"relaxation_and_ground_state": ["The learned potential PET-OMat, first guess at the structure, which DFT may not use (8 atoms): 9 s on 4 vCPUs (AMD EPYC).", "r²SCAN+rVV10 single point, 3 runs (spin-polarised): from 74 s (8 atoms, 48 k-points) to 30 min (8 atoms, 200 k-points) on 4 vCPUs (Intel Xeon), summing to 50 min.", "r²SCAN+rVV10 single point, 15 runs (spin-polarised): from 19 s (8 atoms, 160 k-points, light settings) to 15 min (16 atoms, 100 k-points) on 16 vCPUs (Intel Xeon), summing to 41 min.", "r²SCAN+rVV10 relaxation, 3 runs (spin-polarised): from 2.6 min (8 atoms, 200 k-points, 5 steps) to 7.0 min (16 atoms, 48 k-points, 3 steps) on 16 vCPUs (Intel Xeon), summing to 12 min.", "r²SCAN+rVV10 relaxation, 2 runs (8 atoms, 420 k-points, spin-polarised): 2.7 min (2 steps) and 4.0 min (5 steps) on 32 vCPUs.", "r²SCAN+rVV10 relaxation (16 atoms, 48 k-points, spin-polarised, 4 steps): 23 min on 4 vCPUs (Intel Xeon).", "r²SCAN+rVV10 relaxation, with its SCF unconverged, 2 runs (8 atoms, 420 k-points, spin-polarised): 2.3 to 4.5 min each on 16 vCPUs (Intel Xeon).", "r²SCAN+rVV10 relaxation, with its SCF unconverged, 2 runs (spin-polarised): 6.3 min (16 atoms, 48 k-points) and 7.9 min (8 atoms, 96 k-points) on 4 vCPUs (Intel Xeon).", "r²SCAN+rVV10 single point, with its SCF unconverged (16 atoms, 100 k-points, spin-polarised): 16 min on 4 vCPUs (Intel Xeon).", "r²SCAN+rVV10 single point with band energies (16 atoms, 100 k-points, bands at 114 k-points, spin-polarised): 11 min on 16 vCPUs (Intel Xeon).", "r²SCAN+rVV10 single point with band energies, 2 runs (16 atoms, spin-polarised): 20 min (100 k-points, bands at 36 k-points) and 22 min (36 k-points, bands at 13 k-points) on 4 vCPUs (Intel Xeon).", "r²SCAN+rVV10+SOC single point with band energies (16 atoms, 36 k-points, bands at 13 k-points): 13 min on 16 vCPUs (Intel Xeon).", "Together these used 36 vCPU-hours."]}}